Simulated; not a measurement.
{"formula": "K4CoP2S8", "space_group": "P-1", "property": "magnetic ground state among collinear orders", "method": {"name": "r²SCAN+rVV10", "program": "dft", "known_error": "On insulators without a U in our tests, it told rightly whether a magnet has a net moment or is an antiferromagnet in 124 of 135, missed measured ordered moments by 0.4 μB on average, and gave an order to 9 of 22 that really have none. Its competing phases and elements may have used any of our builds. Put on one zero, their energies agreed within 0.13 meV per atom in nine of ten, but about one magnetic run in fifty ended in another state."}, "notes": ["The moments are spins alone, and a site's is that within a sphere whose radius is about 0.4 of its atom's shortest bond.", "Without a U, the gap in r²SCAN+rVV10 of a compound with moments on an open d shell can be several times too narrow."], "caution": "Some of these results are doubtful; see the notes after them.", "values": {"magnetic_order": "antiferromagnetic", "kind_of_order_is_decided_in_this_method": false, "net_moment_μB_per_formula_unit": 0.0, "site_moments_μB": {"Co": [1.05, -1.05]}, "list_of_orders": [{"order": "the ground state's order (spins opposed in all of the Co–Co pairs at 6.37 Å, all at 6.79 Å and all at 8.90 Å)", "energy_meV_per_magnetic_atom": -0.5}, {"order": "spins opposed in all of the Co–Co pairs at 6.37 Å, all at 6.79 Å and none at 8.90 Å", "energy_meV_per_magnetic_atom": -0.4}, {"order": "spins opposed in all of the Co–Co pairs at 6.37 Å, none at 6.79 Å and all at 8.90 Å", "energy_meV_per_magnetic_atom": -0.3}, {"order": "spins opposed in all of the Co–Co pairs at 6.37 Å, none at 6.79 Å and none at 8.90 Å", "energy_meV_per_magnetic_atom": -0.3}, {"order": "parallel spins", "energy_meV_per_magnetic_atom": 0}]}, "structure": {"cell": {"a": 6.371, "b": 6.788, "c": 8.902, "alpha": 87.28, "beta": 79.76, "gamma": 83.49}, "sites": [["K", "2i", 0.2604, 0.7737, 0.5104], ["K", "2i", 0.2973, 0.3306, 0.138], ["Co", "1a", 0, 0, 0], ["P", "2i", 0.1654, 0.2673, 0.7376], ["S", "2i", 0.1424, 0.8083, 0.1776], ["S", "2i", 0.2188, 0.5288, 0.8134], ["S", "2i", 0.2371, 0.2537, 0.5074], ["S", "2i", 0.3169, 0.0346, 0.854]], "relaxed_in": "r²SCAN+rVV10", "starting_structure": "a calculated one from the Open Quantum Materials Database"}, "ground_state": {"method": "r²SCAN+rVV10", "program": "dft", "energy_above_hull_meV_per_atom": 34}, "notes_on_the_results": {"notes": ["By their coarse meshes of k-points, the list's energies can be several meV off.", "The lowest orders that were compared lie within 1 meV per magnetic atom of each other, so in this method the crystal would order only below about 10 K, if at all, unless other pairs of spins couple more strongly.", "The magnetic order is undecided, since the lowest states are too close to rank with confidence. One of them has a net moment of 1.0 μB per formula unit, and the values are for another. Spins are opposed in all of the Co–Co pairs at 6.37 Å and in all at 6.79 Å. The spins form alternating (111) layers, 4.5 Å apart. With its spins parallel, the net moment is 1.00 μB per formula unit, which counts the spin outside the spheres too.", "This is the lowest state found from 13 collinear starts. The list's distances and energies, per Co, are from rougher runs with fewer k-points, on the structure relaxed from parallel spins. With the full k-points, and relaxed only where that promised a gain, this state lies 0.5 meV per Co below parallel spins. Relaxing this order promised next to no gain, so its structure is the one to which the parallel start relaxed. The gap depends on the order: in r²SCAN+rVV10 and on the same k-points, another state, with a net moment of 1.0 μB per formula unit, has a gap that is 0.11 eV narrower. The list leaves out further states, from −0.1 up."]}}